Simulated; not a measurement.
{"formula": "La5Cu4Zn", "space_group": "P4/mmm", "property": "optical response and colour of a metal", "method": {"name": "r²SCAN", "program": "dft", "known_error": "In our tests on 21 metals, its reflectance near 633 nm missed the measured one by 4 percentage points in the median, but by 19 to 28 in copper, TiN and AuAl₂, and in an earlier test by 38 in VN."}, "notes": ["The spectrum is that of independent particles, without local fields or spin–orbit coupling. The free electrons' damping isn't calculated, but taken as 0.1 eV. The transitions between bands are smeared by 0.1 eV, and their lifetimes, which would smooth peaks and dips, are left out.", "A reflectance is a flat surface's at normal incidence, and the colour is that of its mirror reflection in daylight. They and ε are means over polarisations. The film is free-standing and has that mean ε, and the sunlight is AM1.5G. The sphere is far smaller than the wavelength, and a value for a range is a mean over photon energy. The dip is the lowest clear local minimum from 390 to 750 nm, and its place is only rough.", "r²SCAN puts the filled d bands of Cu too high, so any transitions from them begin too low, in a true metal by some tenths of an eV. r²SCAN misplaces the f levels of La, so the transitions from or to them are unreliable.", "The lowest plasmon is taken as the first energy at which ε₁ rises through zero with an ε₂ under 2, or under 5 if that zero is sharp. The strongest peak of energy loss can lie far higher. Over 8 eV ε₁ often grazes zero, so the plasmon can be many eV wide, and another zero could have counted. Its energy hasn't been tested against measurement."], "structure": {"cell": {"a": 3.667, "c": 18.365}, "sites": [["La", "1a", 0, 0, 0], ["La", "2g", 0, 0, 0.1977], ["La", "2g", 0, 0, 0.3947], ["Cu", "2h", 0.5, 0.5, 0.0983], ["Cu", "2h", 0.5, 0.5, 0.2966], ["Zn", "1d", 0.5, 0.5, 0.5]], "relaxed_in": "r²SCAN", "starting_structure": "a calculated one from the Alexandria database"}, "values": {"unscreened_plasma_energy_of_free_electrons_eV": 4.74, "least_unscreened_plasma_energy_over_polarisations_eV": 4.32, "polarisation_of_plasmon_and_onset": "across c", "lowest_plasmon_eV": 11.45, "interband_onset_eV": null, "reflectance_percent": {"450 nm": 55, "550 nm": 54, "633 nm": 54, "650 nm": 54}, "permittivity_at_633_nm": {"ε1": -2.2, "ε2": 17}, "dip_in_reflectance": {"wavelength_nm": 570, "reflectance_percent": 53}, "interband_ε2": {"0.5 eV": 43, "0.75 eV": 30, "1 eV": 21, "1.25 eV": 18, "1.5 eV": 17, "2 eV": 17, "3 eV": 8.4, "5 eV": 7.4}, "plasmonic_quality_−ε1/ε2_at_633_nm": 0.13, "colour_CIELAB": {"L*": 79, "a*": -2, "b*": 0, "C*": 2}, "sunlight_absorbed_by_an_opaque_piece_percent": 40, "daylight_through_a_10_nm_film_percent": 27, "width_of_hyperbolic_range_eV": 0.0, "absorption_of_a_small_sphere_in_water_um2_per_um3": {"400 to 700 nm": 22, "700 to 1350 nm": 7.1}, "mean_interband_ε2_from_800_to_2500_nm": 24}, "ground_state": {"method": "r²SCAN", "program": "dft", "energy_above_hull_meV_per_atom": 45, "magnetic_order": "none"}, "notes_on_the_results": {"notes": ["The free electrons' plasma energy is 4.74 eV (4.9 across c and 4.3 along c). The plasmon is given for light polarised across c, where the crystal conducts best. That polarisation's ε₁ first rises through zero at 4.05 eV, but with an ε₂ of 7.1 that is too damped to count as a plasmon. The lowest zero that is sharp, or has little loss, is the plasmon at 11.45 eV.", "Up to 8 eV, the mean ε₂ of the transitions between bands has a local peak of 9.3 at 4.5 eV. For light polarised across c, the ε₂ of the transitions between bands is already over 1 at 0.3 eV, the lowest energy that is looked at, so no onset is given. A clear window, in which it stays under 1 just above the plasmon, is looked for only where the plasmon lies under 5 eV.", "Between 0.5 and 5 eV, a small sphere of it in water absorbs with its most prominent peak at 3.96 eV, where its cross-section for each volume is 51 μm² per μm³ and ε is −0.39 + 6.8i for the polarisation that absorbs most. By 5 eV that cross-section has risen further, to 71. The sphere's plasmon needs ε₁ near −3.5 and a small ε₂."]}, "run_times": {"this_property": ["r²SCAN single point with independent-particle optics (10 atoms, 288 k-points, 204 bands, k·p interpolation between the k-points): 2.8 min on 4 vCPUs (AMD EPYC)."]}}